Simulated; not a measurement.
{"formula": "Y2Cu2Au", "space_group": "P4/mbm", "property": "electric field gradients and quadrupole couplings", "method": {"name": "r²SCAN", "program": "dft", "known_error": "These runs use's own PAW data, which differ from the ground state's."}, "notes": ["The gradients are for atoms at rest. Vzz is the tensor's principal value of largest size. A coupling is the size of eQVzz/h, for the isotope's tabulated quadrupole moment Q (Stone, IAEA, INDC(NDS)-0833, 2021).", "Spin–orbit coupling is left out, which can move the gradients at and beside Au. In our tests it moved some heavy elements' by next to nothing, and Bi's in Bi₂Se₃ by over half."], "caution": "Some of these results are doubtful; see the notes after them.", "values": {"sites": {"Y": {"Vzz_1e21_V_per_m2": -2.39, "asymmetry": 0.89}, "Cu": {"Vzz_1e21_V_per_m2": 5.48, "asymmetry": 0.19, "isotope": "63Cu", "quadrupole_coupling_size_MHz": 29.2, "highest_NQR_line_MHz": 14.7}, "Au": {"Vzz_1e21_V_per_m2": 24.5, "asymmetry": 0.0, "Vzz_axis": "along c", "isotope": "197Au", "quadrupole_coupling_size_MHz": 324, "highest_NQR_line_MHz": 162}}}, "structure": {"cell": {"a": 7.291, "c": 3.729}, "sites": [["Y", "4g", 0.1822, 0.6822, 0], ["Cu", "4h", 0.3831, 0.8831, 0.5], ["Au", "2b", 0, 0, 0.5]], "relaxed_in": "r²SCAN", "starting_structure": "a calculated one from the Alexandria database"}, "ground_state": {"method": "r²SCAN", "program": "dft", "energy_above_hull_meV_per_atom": 85, "magnetic_order": "none"}, "notes_on_the_results": {"notes": ["By Löwdin's projections in the DFT code, Au's d orbitals hold 9.64 electrons, and dxy + dx²−y² − (dxz + dyz)/2 − dz² is −0.03, with z along the axis of Vzz. These counts move charge from anions to cations, so they compare only between sites with like neighbours, and to about 0.03 electron. A positive imbalance makes Vzz more positive, but uneven p orbitals, which aren't counted, often outweigh it.", "The gradient at Au is less sure than the known error says. Those of linear gold(I) were 11 to 38% too small, and those of square-planar gold(III) up to 1.9 mm/s off, most of all where the measured one is near zero.", "At Y and Cu, a coarser mesh of k-points may change the gradient by up to a quarter, or by 0.04 × 10²¹ V/m² where it is small.", "Where the asymmetry is near 1, Vzz's sign and axis say little."]}, "run_times": {"this_property": ["r²SCAN single point with electric field gradients (10 atoms, 1,920 k-points): 2.4 min on 4 vCPUs (Intel Xeon).", "r²SCAN single point with electric field gradients on a coarser k-mesh as a check (10 atoms, 980 k-points): 53 s on 4 vCPUs (Intel Xeon).", "r²SCAN single point (10 atoms, 448 k-points): 26 s on 4 vCPUs (AMD EPYC).", "Together these used 15 vCPU-minutes."]}}